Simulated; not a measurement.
{"formula": "AcOs2Si2", "space_group": "I4/mmm", "property": "Mössbauer parameters", "of": {"nucleus": "189Os"}, "method": {"name": "r²SCAN", "program": "dft", "known_error": "These runs use's own PAW data, which differ from the ground state's."}, "notes": ["The parameters are for atoms at rest. Velocities are for the γ ray of 36.2 keV. The coupling is eQVzz, for the ground level's tabulated quadrupole moment Q of +860 mb (Stone, IAEA, INDC(NDS)-0833, 2021).", "The isomer shift is against a source of ¹⁸⁹Ir, from the density at the nucleus by a straight line that is fitted to the measured shifts of 5 sites. So few sites, none of them in an alloy, make the known error itself unsure, and three of them are complex ions, which we calculated in salts of our own choice. We haven't compared this nucleus's calculated couplings with measured ones.", "Spin–orbit coupling is left out, which can move the gradients at and beside Os. In our tests it moved some heavy elements' by next to nothing, and Bi's in Bi₂Se₃ by over half."], "values": {"sites": {"Os": {"isomer_shift_mm_per_s": 0.22, "quadrupole_coupling_mm_per_s": 14.56, "Vzz_1e21_V_per_m2": 20.4, "asymmetry": 0, "Vzz_axis": "along c"}}}, "structure": {"cell": {"a": 4.27, "c": 10.436}, "sites": [["Ac", "2a", 0, 0, 0], ["Os", "4d", 0, 0.5, 0.25], ["Si", "4e", 0, 0, 0.3535]], "relaxed_in": "r²SCAN", "starting_structure": "a calculated one from the Alexandria database"}, "ground_state": {"method": "r²SCAN", "program": "dft", "energy_above_hull_meV_per_atom": 0, "magnetic_order": "none"}, "notes_on_the_results": {"notes": ["By Löwdin's projections in the DFT code, Os's d orbitals hold 7.24 electrons, and dxy + dx²−y² − (dxz + dyz)/2 − dz² is −0.22, with z along the axis of Vzz. These counts move charge from anions to cations, so they compare only between sites with like neighbours, and to about 0.03 electron. A positive imbalance makes Vzz more positive, but uneven p orbitals, which aren't counted, often outweigh it."]}, "run_times": {"this_property": ["r²SCAN single point with electric field gradients (5 atoms, 4,096 k-points): 24 s on 4 vCPUs (Intel Xeon).", "r²SCAN single point with electric field gradients on a coarser k-mesh as a check (5 atoms, 1,944 k-points): 13 s on 4 vCPUs (Intel Xeon).", "r²SCAN single point (5 atoms, 972 k-points): 21 s on 4 vCPUs (Intel Xeon).", "Together these used 3.9 vCPU-minutes."]}}